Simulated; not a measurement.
{"formula": "Pb2Bi2Te5", "space_group": "P-3m1", "property": "surface energy and work function", "of": {"face": "(1 0 -1 0)", "termination": "Te (out of BiTe2), with BiTe (out of BiTe2) at 1.29 Å and Pb2Te at 2.57 Å beneath it as cut"}, "method": {"name": "r²SCAN+rVV10 on a slab", "program": "dft", "known_error": "In our r²SCAN tests, work functions were 0.2 eV too low on average and up to 0.7 (37 faces of 16 crystals), and five elements' mean surface energies within 21% of measurement; compounds' are untested."}, "notes": ["The surface stress is rough: in our test on one face of a metal, it went from 0.8 to 1.9 N/m with the mesh and the thickness.", "Layers, chains or molecules can stay where the learned potential left them, with forces under the limit, so the outer atoms' moves are unsure.", "The cut isn't flat, but goes round some atoms.", "The cut breaks 4.9 Bi–Te (3.07 to 3.26 Å) and 2.4 Pb–Te (3.02 Å) bonds per nm², besides 4.9 Pb–Te (3.61 Å) contacts, for the two new faces together.", "The slab is bare and stoichiometric. A learned potential (PET-OMat) chose its cut and starting positions, from which r²SCAN+rVV10 relaxed it, with its middle held. A reconstruction may have been missed, and no other thickness was tried.", "The values leave out spin–orbit coupling."], "caution": "The crystal's structure or ground state is in some doubt; see the notes after the results.", "structure": {"cell": {"a": 4.455, "c": 18.454}, "sites": [["Pb", "2c", 0, 0, 0.3368], ["Bi", "2d", "1/3", "2/3", 0.1081], ["Te", "1a", 0, 0, 0], ["Te", "2d", "1/3", "2/3", 0.4227], ["Te", "2d", "1/3", "2/3", 0.8005]], "relaxed_in": "r²SCAN+rVV10", "starting_structure": "a calculated one from the Materials Project", "slab": {"atoms": 27, "thickness_A": 11.6, "surface_cell": {"a": 4.45, "b": 18.45, "gamma": 90.0}}}, "values": {"surface_energy_J_per_m2": 0.49, "work_function_eV": 4.7, "tensile_surface_stress_averaged_over_directions_N_per_m": 0.6, "outer_atoms_move_out_from_slab_middle_A": {"Te": -0.1}}, "ground_state": {"method": "r²SCAN+rVV10", "program": "dft", "energy_above_hull_meV_per_atom": 68, "magnetic_order": "none"}, "notes_on_the_results": {"notes": ["Another cut of this face gives 0.54 J/m².", "The remaining notes are on the crystal's structure and ground state.", "Another structure of this formula, one from Alexandria in space group P-3m1 too but with its atoms arranged differently, lies 60 meV per atom below the crystal.", "The ground state's bands, in r²SCAN+rVV10, touch or overlap only slightly, and that functional can close a real gap.", "Spin–orbit coupling takes the ground state's density of states at the Fermi level from 0.07 to 0.04 per eV per atom."]}, "run_times": {"this_property": ["The learned potential PET-OMat, first guess at the structure, which DFT may not use (9 atoms): 8 s on 4 vCPUs (AMD EPYC).", "The learned potential PET-OMat, screening and relaxations of candidate slabs, 3 runs (at most 128 atoms): from 73 s (1 face) to 6.3 min (14 faces) on 16 vCPUs (AMD EPYC), summing to 8.8 min.", "r²SCAN+rVV10 relaxation in a fixed cell, 7 runs (cell with vacuum): from 8 s (9 atoms, 81 k-points, 4 steps) to 3.7 min (54 atoms, 9 k-points, 14 steps) on 16 vCPUs (AMD EPYC), summing to 9.6 min.", "r²SCAN+rVV10 single point, 2 runs (9 atoms, 169 k-points, cell with vacuum): 15 to 23 s each on 4 vCPUs (AMD EPYC).", "r²SCAN+rVV10 single point, 10 runs: from 12 s (9 atoms, 676 k-points) to 2.2 min (54 atoms, 26 k-points, cell with vacuum) on 16 vCPUs (AMD EPYC), summing to 11 min.", "r²SCAN+rVV10 single point with band energies (9 atoms, 169 k-points, bands at 16 k-points, cell with vacuum): 12 s on 16 vCPUs (AMD EPYC).", "Together these used 7.9 vCPU-hours.", "These runs were for 7 cuts of its faces together."]}}